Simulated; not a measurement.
{"material": "amorphous Al₅₃Hf₃₆Si₁₁ oxide", "family": "amorphous high-κ oxides", "design": {"base": "Al", "second": "Hf", "second_percent": 36, "third": "Si", "third_percent": 11, "fourth": null, "fourth_percent": 0, "nitrogen": 0}, "nominal_atomic_percent": {"Al": 19.38, "Hf": 13.16, "O": 63.44, "Si": 4.02}, "method": "One cell of this glass, which learned potentials quenched from the melt and DFT then relaxed. One cell's values scatter about the glass's. Springs kept the hot anions from pairing. So fast a quench leaves more disorder than a real glass has, and the composition may really crystallise or unmix. VASP then calculated the cells in r²SCAN+rVV10 at one k-point, without spin. A cell counts as relaxed if no force is over 0.15 eV/Å. A learned potential proposes how the ions follow a strain or a field, and directions in which it slides are pinned. That can leave one cell's modulus a fifth too high. The moduli are Voigt's averages, an upper bound. Neighbours are counted within 1.32 times the cation's usual distance to its three nearest anions, and their means are over the cations. The mean bond length averages each kind of bond's median. The formation energy is from the elements' crystals and molecules, whose runs had their own cutoff and k-meshes, with no correction. The electrons' responses are plain r²SCAN's. The spectrum is of independent electrons on a finer mesh, with the empty bands raised by HSE06's shift. Tauc's line is fitted where α is 30,000 to 200,000 per cm, and no gap is given where it ends well below the cells' lowest transitions. The index is at 633 nm, from ε∞ in a finite field, with that spectrum's dispersion.", "check_against_measurements": {"summary": "Against measurements on dense films and bulk glasses of oxides and oxynitrides, this method's mean error, and its root-mean-square error in a change, were: density 1% low and 5% (45 cases); Young's modulus 18% low and 21% (29 cases); index 1% high and 3% (34 cases); dielectric constant κ 3% low and 37% (76 cases); Tauc gap 13% low and 23% (31 cases, and 1 with no value). Over amorphous materials of all sorts, they were 1% high and 2% for 50 bond lengths, and 1% high and 13% for 53 coordination numbers. No formation energy or thermal conductivity was compared.", "properties": {"density": {"bar": "met", "least_change_taken_as_resolved": "12%"}, "Young's modulus": {"bar": "missed, with an error in a change of 21% (23% among films), against a bar of 11% and 64% for predicting no change", "least_change_taken_as_resolved": "26%"}, "refractive index": {"bar": "missed, with an error in a change of 4.1% among films, against a bar of 3.5% and 19% for predicting no change", "least_change_taken_as_resolved": "7%"}, "dielectric constant κ": {"bar": "missed, with an error in a change of 37% (45% among films), against a bar of 15% and 90% for predicting no change", "least_change_taken_as_resolved": "57%"}, "Tauc gap": {"bar": "missed, with an error in a change of 23%, against a bar of 9% and 39% for predicting no change", "least_change_taken_as_resolved": "26%"}, "mean bond length": {"bar": "missed, with an error in a change of 2.7% among films, against a bar of 2% and 22% for predicting no change", "least_change_taken_as_resolved": "4%"}, "mean coordination number": {"bar": "missed, with an error in a change of 13% (15% among films), against a bar of 10% and 69% for predicting no change", "least_change_taken_as_resolved": "17%"}}}, "atoms_in_the_cell": {"Al": 20, "Hf": 13, "O": 64, "Si": 4}, "density_g_per_cm3": 5.647, "youngs_modulus_gpa": 148.093, "mean_coordination": 5.081, "mean_bond_length_angstrom": 1.926, "formation_energy_ev_per_atom": -3.359, "bulk_modulus_gpa": 123.733, "shear_modulus_gpa": 56.936, "failures": [], "structure_from_the_learned_potential": {"cubic_cell_side_angstrom": 10.565, "positions_angstrom": {"Al": [[3.086, 8.571, 8.941], [7.318, 2.435, 3.584], [9.882, 9.675, 2.017], [6.736, 9.527, 8.892], [7.142, 10.197, 3.708], [2.014, 7.363, 6.744], [0.844, 4.427, 6.873], [10.091, 3.937, 4.115], [5.825, 9.497, 6.289], [0.609, 5.498, 9.315], [8.849, 6.892, 8.605], [6.587, 1.841, 7.442], [9.368, 1.309, 5.579], [1.891, 2.478, 4.78], [4.839, 8.08, 3.632], [1.051, 10.243, 6.989], [6.985, 5.382, 9.302], [3.077, 6.531, 0.798], [8.834, 1.254, 8.778], [8.954, 8.885, 5.958]], "Hf": [[10.231, 9.183, 9.44], [2.377, 9.754, 1.501], [4.264, 3.739, 6.852], [3.462, 3.699, 10.489], [3.153, 5.047, 3.958], [5.404, 6.705, 6.799], [7.345, 8.34, 1.196], [5.77, 5.222, 1.87], [0.604, 7.196, 3.761], [1.094, 1.951, 9.389], [7.969, 4.538, 6.233], [4.485, 2.169, 2.731], [0.702, 4.672, 1.539]], "O": [[6.939, 4.308, 0.139], [6.151, 8.324, 7.703], [3.75, 2.974, 4.443], [10.208, 5.601, 3.147], [10.102, 4.968, 0.082], [6.495, 0.111, 7.514], [8.487, 1.899, 7.097], [7.155, 2.116, 9.236], [3.521, 7.369, 7.722], [6.02, 8.993, 2.782], [3.699, 4.057, 2.1], [2.065, 9.12, 5.863], [0.603, 3.667, 8.468], [4.551, 6.421, 3.063], [5.075, 8.056, 5.338], [5.205, 2.522, 0.583], [0.092, 2.346, 5.037], [10.509, 0.534, 8.369], [5.746, 5.136, 8.075], [7.762, 2.053, 1.337], [6.332, 3.223, 6.361], [7.125, 6.187, 5.855], [4.449, 10.443, 5.628], [9.051, 8.33, 7.631], [10.089, 10.31, 6.003], [8.378, 10.202, 9.293], [1.178, 5.998, 7.596], [10.387, 7.143, 9.414], [2.043, 5.456, 10.426], [7.519, 7.0, 9.776], [3.455, 4.069, 8.587], [7.366, 9.446, 5.342], [9.878, 7.806, 4.997], [8.446, 5.213, 8.183], [10.032, 4.707, 5.834], [0.811, 8.922, 2.569], [2.192, 0.988, 7.522], [6.179, 9.276, 10.51], [10.147, 0.784, 1.92], [9.869, 3.268, 2.245], [3.33, 9.092, 3.494], [2.221, 0.761, 4.533], [4.731, 1.861, 7.658], [2.07, 6.269, 2.285], [9.356, 8.736, 0.633], [8.309, 3.669, 4.391], [8.271, 1.079, 4.236], [1.593, 3.034, 0.519], [4.314, 5.351, 5.65], [3.126, 1.704, 9.693], [3.28, 0.842, 1.874], [6.048, 1.098, 3.381], [4.547, 5.66, 0.301], [9.7, 2.04, 10.229], [1.433, 3.892, 3.653], [2.011, 6.536, 5.057], [3.051, 8.209, 0.191], [7.118, 6.544, 1.94], [2.234, 3.607, 6.185], [8.373, 9.385, 2.753], [1.143, 10.221, 0.002], [6.131, 3.587, 2.942], [1.422, 8.845, 8.175], [4.032, 9.998, 8.708]], "Si": [[3.615, 0.921, 8.344], [9.443, 2.045, 1.297], [6.761, 2.681, 0.159], [3.084, 10.018, 4.883]]}}, "structure_relaxed_by_dft": {"cubic_cell_side_angstrom": 10.553, "positions_angstrom": {"Al": [[3.081, 8.55, 8.931], [7.299, 2.435, 3.599], [9.873, 9.665, 2.022], [6.726, 9.518, 8.88], [7.127, 10.19, 3.703], [2.001, 7.347, 6.732], [0.843, 4.406, 6.884], [10.087, 3.94, 4.113], [5.812, 9.486, 6.283], [0.61, 5.484, 9.311], [8.837, 6.884, 8.596], [6.581, 1.841, 7.426], [9.354, 1.314, 5.573], [1.886, 2.475, 4.778], [4.829, 8.071, 3.615], [1.036, 10.232, 6.982], [6.97, 5.376, 9.294], [3.089, 6.52, 0.81], [8.826, 1.262, 8.769], [8.933, 8.873, 5.948]], "Hf": [[10.211, 9.176, 9.424], [2.377, 9.752, 1.487], [4.261, 3.728, 6.834], [3.458, 3.692, 10.478], [3.154, 5.046, 3.948], [5.399, 6.692, 6.781], [7.342, 8.341, 1.191], [5.792, 5.224, 1.868], [0.613, 7.192, 3.75], [1.103, 1.916, 9.398], [7.964, 4.533, 6.23], [4.475, 2.169, 2.734], [0.697, 4.669, 1.538]], "O": [[6.929, 4.302, 0.141], [6.136, 8.312, 7.695], [3.745, 2.976, 4.449], [10.202, 5.589, 3.156], [10.078, 4.97, 0.085], [6.49, 0.111, 7.501], [8.483, 1.912, 7.088], [7.147, 2.116, 9.224], [3.514, 7.354, 7.703], [6.012, 8.987, 2.772], [3.696, 4.056, 2.092], [2.048, 9.103, 5.851], [0.604, 3.656, 8.481], [4.535, 6.423, 3.032], [5.064, 8.045, 5.324], [5.197, 2.512, 0.59], [0.092, 2.347, 5.035], [10.486, 0.533, 8.347], [5.75, 5.116, 8.051], [7.75, 2.047, 1.339], [6.327, 3.209, 6.325], [7.128, 6.189, 5.84], [4.43, 10.427, 5.633], [9.037, 8.323, 7.623], [10.068, 10.299, 5.992], [8.365, 10.195, 9.281], [1.175, 5.986, 7.593], [10.378, 7.135, 9.401], [2.047, 5.445, 10.428], [7.502, 6.997, 9.766], [3.455, 4.064, 8.573], [7.349, 9.432, 5.332], [9.869, 7.809, 4.98], [8.436, 5.205, 8.179], [10.024, 4.702, 5.838], [0.816, 8.908, 2.545], [2.185, 0.98, 7.53], [6.166, 9.292, 10.504], [10.147, 0.78, 1.912], [9.863, 3.265, 2.246], [3.32, 9.08, 3.485], [2.212, 0.762, 4.523], [4.732, 1.862, 7.655], [2.063, 6.267, 2.287], [9.354, 8.729, 0.633], [8.306, 3.662, 4.39], [8.256, 1.078, 4.235], [1.59, 3.025, 0.523], [4.314, 5.344, 5.632], [3.137, 1.702, 9.692], [3.277, 0.849, 1.869], [6.031, 1.092, 3.383], [4.559, 5.654, 0.3], [9.69, 2.035, 10.219], [1.44, 3.884, 3.649], [2.011, 6.525, 5.052], [3.038, 8.195, 0.189], [7.143, 6.543, 1.958], [2.229, 3.585, 6.196], [8.358, 9.394, 2.742], [1.158, 10.248, 10.531], [6.12, 3.585, 2.946], [1.42, 8.834, 8.164], [4.029, 9.976, 8.695]], "Si": [[3.618, 0.916, 8.34], [9.431, 2.043, 1.297], [6.75, 2.674, 0.162], [3.068, 10.002, 4.874]]}}, "run_times": ["melt and quench on the learned potential PET-MAD-S 1.6 (with VASP's single points, to correct its pressure), 6 runs (96 to 104 atoms): 4,868 to 7,175 s each on 4 vCPUs (AMD EPYC, Intel Xeon).", "r²SCAN+rVV10 relaxation in VASP, 6 runs (96 to 104 atoms): 299 to 1,200 s each on 16 vCPUs (AMD EPYC).", "r²SCAN response to a field in VASP, 4 runs (96 to 104 atoms): 1,121 to 1,854 s each on 16 vCPUs (AMD EPYC).", "r²SCAN+rVV10 force constants in VASP, 4 runs (96 to 104 atoms): 415 to 844 s each on 16 vCPUs (AMD EPYC, Intel Xeon).", "r²SCAN+rVV10 elastic constants in VASP, 6 runs (96 to 104 atoms): 853 to 1,736 s each on 16 vCPUs (AMD EPYC, Intel Xeon).", "HSE06 levels in VASP, 4 runs (96 to 104 atoms): 128 to 243 s each on 16 vCPUs (AMD EPYC, Intel Xeon).", "r²SCAN optical spectrum in VASP, 4 runs (96 to 104 atoms): 355 to 767 s each on 16 vCPUs (AMD EPYC, Intel Xeon)."]}